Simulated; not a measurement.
{"formula": "Rb2YbMgBi2", "space_group": "P-4m2", "property": "band gap", "method": {"name": "HSE06, without phonons or spin–orbit coupling, but for the values that name the coupling", "program": "dft", "known_error": "In our tests on two compounds of divalent ytterbium, HSE06's gap without spin–orbit coupling was 0.3 and 0.85 eV narrower than the measured one."}, "notes": ["HSE06's band edges were sought on its k-mesh, at points where the ground state's bands lie at or near their edges, and where its own levels pointed to a narrower gap. So a place that symmetry doesn't fix is usually taken from those bands, and is only rough.", "The change that spin–orbit coupling makes to the gap is from HSE06 made self-consistent with it.", "HSE06 puts ytterbium's filled 4f levels too high, so a gap that starts from them is too narrow, and far too narrow with the coupling.", "Coordinates of k are in the reciprocal axes of the conventional cell.", "The remaining notes are on the crystal's structure and ground state.", "r²SCAN binds trivalent Yb too weakly, by about 0.6 eV for each Yb atom beyond its usual error, and divalent YbCl₂ by 0.4, in our tests against measurement.", "r²SCAN puts ytterbium's filled 4f states too high, so the real gap may be much wider than r²SCAN's."], "caution": "Some of these results are doubtful; see the notes after them.", "structure": {"cell": {"a": 5.128, "c": 8.686}, "sites": [["Rb", "2g", 0, 0.5, 0.3571], ["Yb", "1a", 0, 0, 0], ["Mg", "1b", 0.5, 0.5, 0], ["Bi", "2g", 0, 0.5, 0.7991]], "relaxed_in": "r²SCAN+rVV10", "starting_structure": "a calculated one from the Open Quantum Materials Database"}, "values": {"band_gap_eV": 1.05, "gap_type": "indirect", "valence_top_at": "near k = (0.19, 0.19, 0.1)", "conduction_bottom_at": "Γ", "least_direct_gap_eV": 1.09, "least_direct_gap_at": "Γ", "band_gap_with_spin_orbit_eV": 0.61, "least_direct_gap_with_spin_orbit_eV": 0.65}, "ground_state": {"method": "r²SCAN+rVV10", "program": "dft", "energy_above_hull_meV_per_atom": 0, "band_gap_eV": 0.11, "band_gap_with_spin_orbit_eV": 0.0, "magnetic_order": "none"}, "notes_on_the_results": {"notes": ["In so narrow a gap the coupling may have inverted the bands, which this calculation doesn't check.", "The remaining notes are on the crystal's structure and ground state.", "Spin–orbit coupling takes the ground state's density of states at the Fermi level from 0.00 to 2.16 per eV per atom."]}, "run_times": {"this_property": ["HSE06 single point with band energies, 2 runs (6 atoms): 41 s (75 k-points, bands at 7 k-points) and 76 s (64 k-points, bands at 2 k-points) on 16 vCPUs.", "HSE06+SOC single point with band energies, 2 runs (6 atoms, 75 k-points): 3.9 min (bands at 5 k-points) and 4.6 min (bands at 1 k-point) on 16 vCPUs.", "Together these used 2.8 vCPU-hours."]}}